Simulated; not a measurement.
{"material": "MoAl5", "space_group": "P6_322 (182)", "method": "Plane-wave PAW DFT in our DFT code, on a perfect, fully ordered crystal, which may really be disordered, or stable only at another pressure or temperature. The main method, r²SCAN, relaxed it at 0 K within its space group, and searched its primitive cell for a lower electronic or magnetic state. Its Fermi surface is in r²SCAN, PBEsol, LAK (the meta-GGA of Lebeda, Aschebrock and Kümmel), HSE06 and r²SCAN with spin–orbit coupling, all from that structure and any moments, with no further search. Spin–orbit coupling is left out unless it's named. The interpolated bands were cut into sheets at a row of energies, for a thermal mean at 295 K, and Chambers's formula was summed over the electrons' semiclassical orbits on them, without magnetic breakdown. Except in any section on phonons, the scattering isn't calculated. Every state is assumed to have either the same mean free path λ or the same relaxation time, whose size then cancels from the weak-field Hall coefficient. In r²SCAN with spin–orbit coupling the sheets are the program's coarser ones, since the run with the usual ones failed. The Hall tensors for assumed scattering in r²SCAN with spin–orbit coupling, at 295 K, and any bands' parts of them, come instead from further runs, in which our own code summed the weak-field limit of Chambers's formula over the sheets' triangles, with no orbits. Those sheets were cut at the usual accuracy.", "definitions": "The Hall tensor R is that of E = (R B) × J, and is negative for electrons. Its mean is a third of its trace. The Hall density is 1/|eR|, from that mean, and counts the carriers only for a single round pocket. ρλ is the resistivity times an equal path, and its mean is that of the mean conductivity. The Hall mobility is the size of the mean R over the mean resistivity, so in an anisotropic metal it mixes directions. It's left out where the anisotropy is extreme, or puts it above the mobility for every choice of axes. The ballistic conductance is per area of the named plane. x lies along a, y in the plane of a and b, and z at right angles to both.", "tests": "Our tests, as shares of a Hall tensor's largest component (or of 0.5e-10 m³/C, if that is more), for assumed scattering: in the main method, finer meshes and sheets moved about 4,000 metals' tensors at 0 K by a median 0.3%, about one in 100 by over 10%, and the worst by 56%. Our own sum over the triangles stands in for the orbits where the usual sheets failed, where ρλ differs over tenfold between directions, or where the tensors at 0 and 295 K lie very far apart. In PBEsol, VASP with BoltzTraP2 repeated 131 cells of up to 8 atoms within a median 2.5% for equal paths and 5% for equal times, though a tenth were over about 20% off, and the worst 73%. The finer settings moved the mean transverse magnetoresistance at 100 T nm by a median 0.3% of itself and up to 20%, where it's over 0.001%. HSE06's k-mesh is twice as coarse as the others', and neither it nor the phonons' meshes were tested.", "lab_check": "Our Hall coefficients missed their lab check, which was fixed beforehand for equal paths. In 15 nonmagnetic compounds at room temperature, two of them silicides and none an aluminide, the main method's differed from the measured ones by a median 59%, with one sign wrong, and 5 of 14 elements' signs were wrong too. For equal times the compounds' differed by 57%, with no sign wrong. With the phonons' own scattering they differed by 39%, with no sign wrong, in the 14 that gave a value. Most of the measurements are of films or were read off figures, and three doubtful ones were left out. Other studies of three of our worst misses, which we looked for only afterwards, differ from those used by up to tenfold and lie nearer to ours, so these figures may overstate our errors up to twofold.", "series": ["The Al–Mo system: Hall coefficients"], "doubts": ["Some of these results are doubtful; see the notes after them."], "with_the_phonons'_scattering": "Its phonons weren't calculated, so its stability is unchecked too.", "Hall_coefficient_at_295_K_for_assumed_scattering_1e-10_m3_C": {"r²SCAN": {"equal_mean_free_paths": {"field along a": -4.86, "field along c": 0.408, "mean": -3.11}, "equal_relaxation_times": {"field along a": -4.0, "field along c": -1.93, "mean": -3.31}}, "PBEsol": {"equal_mean_free_paths": {"field along a": -4.94, "field along c": 0.246, "mean": -3.21}, "equal_relaxation_times": {"field along a": -3.72, "field along c": -2.09, "mean": -3.18}}, "LAK": {"equal_mean_free_paths": {"field along a": -5.07, "field along c": 0.287, "mean": -3.28}, "equal_relaxation_times": {"field along a": -4.18, "field along c": -1.77, "mean": -3.38}}, "HSE06": {"equal_mean_free_paths": {"field along a": -4.01, "field along c": 0.777, "mean": -2.41}, "equal_relaxation_times": {"field along a": -3.75, "field along c": -1.68, "mean": -3.06}}, "r²SCAN with spin–orbit coupling": {"equal_mean_free_paths": {"field along a": -4.8, "field along c": 0.357, "mean": -3.08}, "equal_relaxation_times": {"field along a": -3.82, "field along c": -1.9, "mean": -3.18}}}, "its_mean_for_equal_paths": {"sign": "All 5 methods with a value have it negative, though they share that assumption.", "range_across_methods_1e-10_m3_C": 0.87, "as_percent_of_their_mean_size": 29.0}, "from_that_mean": {"r²SCAN": {"sign": "as of electrons", "Hall_density_1e22_per_cm3": 2.01, "Hall_density_per_atom": 0.304, "Hall_mobility_for_each_nm_of_path_cm2_V_s": 1.22}, "PBEsol": {"sign": "as of electrons", "Hall_density_1e22_per_cm3": 1.94, "Hall_density_per_atom": 0.294, "Hall_mobility_for_each_nm_of_path_cm2_V_s": 1.26}, "LAK": {"sign": "as of electrons", "Hall_density_1e22_per_cm3": 1.9, "Hall_density_per_atom": 0.288, "Hall_mobility_for_each_nm_of_path_cm2_V_s": 1.3}, "HSE06": {"sign": "as of electrons", "Hall_density_1e22_per_cm3": 2.59, "Hall_density_per_atom": 0.391, "Hall_mobility_for_each_nm_of_path_cm2_V_s": 0.926}, "r²SCAN with spin–orbit coupling": {"sign": "as of electrons", "Hall_density_1e22_per_cm3": 2.03, "Hall_density_per_atom": 0.307, "Hall_mobility_for_each_nm_of_path_cm2_V_s": 1.21}}, "by_band_in_r²SCAN_for_equal_paths": {"about": "The bands near the Fermi level, upwards in energy, but for those with next to no part. Two that a screw axis sticks together on a face of the zone count as one.", "bands": [{"percent_of_the_conductivity": 97.5, "part_of_the_mean_Hall_coefficient_1e-10_m3_C": -2.01}, {"percent_of_the_conductivity": 2.5, "part_of_the_mean_Hall_coefficient_1e-10_m3_C": -1.1}]}, "magnetoresistance": {"about": "The rise of the resistivity in a field, in % and to no finer than 0.001, for equal paths. It depends only on the field times the path. A mean is over fields and currents along x, y and z. These values have no lab check.", "transverse_mean": {"r²SCAN": {"100 T nm": 0.68, "1000 T nm": 21.0}, "PBEsol": {"100 T nm": 0.68, "1000 T nm": 21.0}, "LAK": {"100 T nm": 0.67, "1000 T nm": 21.0}, "HSE06": {"100 T nm": 0.65, "1000 T nm": 20.0}, "r²SCAN with spin–orbit coupling": {"100 T nm": 1.8, "1000 T nm": 40.0}}, "longitudinal_mean": {"r²SCAN": {"100 T nm": 0.17, "1000 T nm": 6.4}, "PBEsol": {"100 T nm": 0.17, "1000 T nm": 6.4}, "LAK": {"100 T nm": 0.17, "1000 T nm": 6.4}, "HSE06": {"100 T nm": 0.17, "1000 T nm": 6.6}, "r²SCAN with spin–orbit coupling": {"100 T nm": 0.17, "1000 T nm": 5.1}}, "in_r²SCAN_at_100_T_nm": {"field along x": {"current along x": 0.23, "current along y": 0.49, "current along z": 0.31}, "field along y": {"current along x": 0.49, "current along y": 0.22, "current along z": 0.31}, "field along z": {"current along x": 1.2, "current along y": 1.2, "current along z": 0.069}}}, "Fermi_surface": {"r²SCAN": {"rho_lambda_1e-16_ohm_m2": {"along a": 24.0, "along c": 28.9, "mean": 25.4}, "mean_speed_1e5_m_s": 7.45, "ballistic_conductance_1e15_S_m2": {"(0001)": 0.278, "(10-10)": 0.307, "(11-20)": 0.312, "(10-11)": 0.295}}, "PBEsol": {"rho_lambda_1e-16_ohm_m2": {"along a": 23.7, "along c": 29.6, "mean": 25.4}, "mean_speed_1e5_m_s": 7.0, "ballistic_conductance_1e15_S_m2": {"(0001)": 0.275, "(10-10)": 0.309, "(11-20)": 0.314, "(10-11)": 0.296}}, "LAK": {"rho_lambda_1e-16_ohm_m2": {"along a": 23.7, "along c": 28.7, "mean": 25.2}, "mean_speed_1e5_m_s": 7.61, "ballistic_conductance_1e15_S_m2": {"(0001)": 0.28, "(10-10)": 0.31, "(11-20)": 0.315, "(10-11)": 0.298}}, "HSE06": {"rho_lambda_1e-16_ohm_m2": {"along a": 24.4, "along c": 30.1, "mean": 26.1}, "mean_speed_1e5_m_s": 8.46, "ballistic_conductance_1e15_S_m2": {"(0001)": 0.27, "(10-10)": 0.301, "(11-20)": 0.305, "(10-11)": 0.288}}, "r²SCAN with spin–orbit coupling": {"rho_lambda_1e-16_ohm_m2": {"along a": 23.9, "along c": 29.4, "mean": 25.5}, "mean_speed_1e5_m_s": 7.39, "ballistic_conductance_1e15_S_m2": {"(0001)": 0.275, "(10-10)": 0.307, "(11-20)": 0.312, "(10-11)": 0.295}}}, "at_0_K": {"Hall_coefficient_1e-10_m3_C": {"r²SCAN": {"equal_mean_free_paths": {"field along a": -5.01, "field along c": 0.356, "mean": -3.22}, "equal_relaxation_times": {"field along a": -3.96, "field along c": -1.91, "mean": -3.28}}}, "largest_change_of_a_component_with_finer_meshes_and_sheets_in_r²SCAN": {"equal_mean_free_paths": {"1e-10_m3_C": 0.002, "percent_of_the_largest_component": 0.0}, "equal_relaxation_times": {"1e-10_m3_C": 0.005, "percent_of_the_largest_component": 0.1}}}, "copper_calculated_likewise": {"Hall_coefficient_at_295_K_1e-10_m3_C": {"with_the_phonons'_scattering": {"r²SCAN": -0.399, "PBEsol": -0.389, "RPBE": -0.477}, "equal_mean_free_paths": {"r²SCAN": -0.357, "PBEsol": -0.358, "LAK": -0.35, "HSE06": -0.375}, "equal_relaxation_times": {"r²SCAN": -0.452, "PBEsol": -0.453, "LAK": -0.444, "HSE06": -0.472}}, "transverse_magnetoresistance_at_100_T_nm_percent": {"r²SCAN": 0.027, "PBEsol": 0.027, "LAK": 0.027, "HSE06": 0.028}}, "structure_in_r²SCAN": {"conventional_cell": {"lengths_A": [4.8735, 4.8735, 8.8331], "angles_deg": [90.0, 90.0, 120.0]}, "primitive_vectors_A": [[4.8735, 0.0, 0.0], [-2.4368, 4.2206, 0.0], [0.0, 0.0, 8.8331]], "fractional_sites": [["Mo", 0.3333, 0.6667, 0.25], ["Mo", 0.6667, 0.3333, 0.75], ["Al", 0.0, 0.0, 0.25], ["Al", 0.0, 0.0, 0.75], ["Al", 0.3333, 0.6667, 0.75], ["Al", 0.6667, 0.3333, 0.25], ["Al", 0.6628, 0.0, 0.0], ["Al", 0.0, 0.6628, 0.0], ["Al", 0.3372, 0.3372, 0.0], ["Al", 0.3372, 0.0, 0.5], ["Al", 0.0, 0.3372, 0.5], ["Al", 0.6628, 0.6628, 0.5]]}, "notes_on_the_results": {"doubts": ["In HSE06 the program warned of a possible lower state, with a gap or unpaired spins, though true metals can get that warning too. None was searched for.", "For a field along at least one axis, the Hall coefficient's sign depends on the scattering."]}, "run_times": ["r²SCAN relaxation of the crystal, with a search for lower electronic states, in our DFT code (12 atoms): 144 s on 32 vCPUs (Intel Xeon).", "r²SCAN Fermi sheets at 295 K, with their orbits in a magnetic field, in our DFT code (12 atoms): 53 s on 16 vCPUs (AMD EPYC).", "r²SCAN Fermi sheets at 0 K, with their orbits in a magnetic field, in our DFT code, 2 runs (12 atoms): 27 to 48 s each on 16 vCPUs (AMD EPYC, Intel Xeon).", "PBEsol Fermi sheets at 295 K, with their orbits in a magnetic field, in our DFT code (12 atoms): 22 s on 16 vCPUs (AMD EPYC).", "LAK Fermi sheets at 295 K, with their orbits in a magnetic field, in our DFT code (12 atoms): 39 s on 16 vCPUs (Intel Xeon).", "HSE06 Fermi sheets at 295 K, with their orbits in a magnetic field, in our DFT code (12 atoms): 59 s on 16 vCPUs (Intel Xeon).", "r²SCAN with spin–orbit coupling Fermi sheets at 295 K, with their orbits in a magnetic field, in our DFT code, in which at least one calculation stopped for want of memory: 122 s on 16 vCPUs (AMD EPYC).", "r²SCAN with spin–orbit coupling Fermi sheets at 295 K, with their orbits in a magnetic field, in our DFT code (12 atoms): 76 s on 16 vCPUs (AMD EPYC).", "r²SCAN with spin–orbit coupling Fermi sheets at 295 K, for the sum over their triangles, in our DFT code, 2 runs (12 atoms): 75 to 512 s each on 16 vCPUs (AMD EPYC, Intel Xeon)."]}